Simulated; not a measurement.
{"formula": "Mn2TeSe2", "space_group": "Immm", "property": "orbital make-up of the electronic states", "method": {"name": "r²SCAN, with Löwdin's projections of the states", "program": "our DFT code", "known_error": "In our tests on 61 crystals, our DFT code and VASP agreed within 0.05 eV on a centre and 1 point on a share nine times in ten, but another choice of orbitals often changes a share by 10 to 60% of itself, and typically moves a centre by 0.1 eV, or by 0.3 for an early metal's d and 0.7 for a metal's p."}, "notes": ["Our DFT code projects the states on free atoms' orbitals, made orthogonal by Löwdin's method, and our own script averages over energy, so counts and shares are approximate.", "A shell's centre is the mean energy of the middle 80% of its filled states, over all its element's atoms, and its marks are the means around their 10% and 90% points. Its count includes its share of the bonds, so a formally empty shell has one too.", "Energies are from the Fermi level, and states are counted down to −12 eV, or −17 for Te 5s, Te 5p and Se 4p. A shell may have gaps between its marks, so its centre is a mean and needn't be a level. Weight in a distant band can pull a mark far out, and the centre too.", "Densities of states are of both spins, and are converged to about 5%, except beside narrow peaks and in dips. Those at the Fermi level are averaged over about 0.1 eV, so beside a steep edge they take in its tail.", "The rest of the states lies in shells that aren't named, such as most elements' outer s, or in no orbital, as between the atoms. Most metals' empty p shells aren't projected on, so their neighbours' counts and shares take in part of that weight.", "These states are calculated without spin–orbit coupling, which would split Se 4p and Te 5p.", "The remaining notes are on the crystal's structure and ground state.", "Without a U, r²SCAN can turn an insulating sulfide or selenide with moments into a metal, as r²SCAN did GaV₄S₈ in our tests, though most such metals had no gap in HSE06 either.", "r²SCAN can give a metal moments that are too large, or that the real one lacks, and can choose the wrong order.", "r²SCAN's large moments on Mn made several metals' volumes over 5% too large in our tests."], "values": {"filled_shells": {"Mn 3d": {"electrons_per_atom": 5.3, "centre_eV": -3.54, "lower_mark_eV": -4.7, "upper_mark_eV": -1.8}, "Te 5s": {"electrons_per_atom": 1.9, "centre_eV": -11.05, "lower_mark_eV": -11.5, "upper_mark_eV": -8.5}, "Te 5p": {"electrons_per_atom": 4.6, "centre_eV": -2.44, "lower_mark_eV": -4.9, "upper_mark_eV": -0.5}, "Se 4p": {"electrons_per_atom": 4.7, "centre_eV": -3.15, "lower_mark_eV": -5.2, "upper_mark_eV": -0.9}}, "states_at_the_fermi_level_per_eV_per_atom": 0.39, "mean_states_per_eV_per_atom_in_ranges_from_the_fermi_level": {"−1.5 to 0 eV": 0.57, "−0.3 to 0 eV": 0.47, "0 to 0.3 eV": 0.33, "0 to 1.5 eV": 0.41}, "shares_at_the_fermi_level_percent": {"Se 4p": 45, "Te 5p": 36, "Mn 3d": 14, "the rest": 4}, "states_at_the_fermi_level_per_eV_per_atom_of_its_element": {"Mn 3d": 0.14, "Te 5s": 0.008, "Te 5p": 0.71, "Se 4p": 0.43}}, "structure": {"cell": {"a": 3.798, "b": 5.217, "c": 11.921}, "sites": [["Mn", "4i", 0, 0, 0.1719], ["Te", "2b", 0, 0.5, 0.5], ["Se", "4j", 0.5, 0, 0.3154]], "relaxed_in": "r²SCAN", "starting_structure": "a calculated one from the Alexandria database"}, "ground_state": {"method": "r²SCAN", "program": "our DFT code", "energy_above_hull_meV_per_atom": 137, "magnetic_order": "ferromagnetic"}, "notes_on_the_results": {"notes": ["Within 1.5 eV of the Fermi level the density of states, per eV and atom and averaged over about 0.1 eV, is highest (0.94) at the upper end of that range. Within 1.5 eV of the Fermi level it is lowest (0.25) at +0.65 eV."]}, "run_times": {"this_property": ["Our DFT code, r²SCAN single point with density of states (5 atoms, 10×10×10 k-mesh, 18×18×18 k-mesh for the density of states, spin-polarised): 78 s on 16 vCPUs (Intel Xeon)."]}}